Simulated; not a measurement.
{"formula": "Cr2Se3", "space_group": "R-3m", "property": "magnetic ordering temperature, exchange couplings and magnons", "method": {"name": "r²SCAN+rVV10 fit to collinear orders' energies, with a classical Monte Carlo", "program": "The DFT code and UppASD 6.0.2", "known_error": "On insulators in our tests, it came within a quarter of the measured ordering temperature for 8 of 17, and was mostly too high."}, "notes": ["These values belong to the calculated collinear order, which may well not be the real one, and another order would have others.", "The couplings are from the energies of collinear orders, with the relaxed crystal held. 16 runs were made, in cells of up to 20 atoms. The k-meshes have 90 to 432 points.", "The Curie–Weiss temperature is much rougher than an ordering temperature, and can have the wrong sign where couplings compete.", "A coupling's neighbours are the number of such pairs that an atom of its first site has, on average.", "With the same couplings, quantum spins S would have mean-field and Curie–Weiss temperatures (S + 1)/S times as large as these classical ones.", "For Cr, Mn, Fe and Ni, r²SCAN's couplings are about 1.2 to 2.2 times too strong (judging by Alaei et al., arXiv:2504.15764). Classical spins order too low, which partly hides that in the temperature.", "The remaining notes are on the crystal's structure and ground state.", "r²SCAN+rVV10 can choose the wrong magnetic order, or give one to a crystal that really has none."], "caution": "Some of these results are doubtful; see the notes after them.", "values": {"curie_temperature_K": 376, "mean_field_temperature_K": 534, "curie_weiss_temperature_K": 534, "model_keeps_the_order": true, "magnon_bandwidth_meV": 122, "spin_wave_stiffness_meV_Å2": 182, "exchange_stiffness_pJ_per_m": 4.3, "mean_spins_with_what_they_induce_μB": {"Cr": 3.0}, "chief_couplings": [{"pair": "Cr–Cr", "distance_Å": 3.6, "neighbours": 6, "J_meV": 18.8}, {"pair": "Cr–Cr", "distance_Å": 3.87, "neighbours": 3, "J_meV": 4.5}, {"pair": "Cr–Cr", "distance_Å": 5.29, "neighbours": 3, "J_meV": 0.16}, {"pair": "Cr–Cr", "distance_Å": 6.24, "neighbours": 6, "J_meV": 2.4}, {"pair": "Cr–Cr", "distance_Å": 6.4, "neighbours": 6, "J_meV": -1.0}, {"pair": "Cr–Cr", "distance_Å": 6.78, "neighbours": 6, "J_meV": 0.48}]}, "measured": ["Measured on Cr2Se3 (phase not stated): Curie temperature 200 K (monolayer, film, MBE-grown, weak ferromagnetism, approximate).", "Measured on Cr2Se3 (phase not stated): Curie temperature 200 K (monolayer, film, approximate, weak ferromagnetism, MBE-grown, XMCD).", "Measured on Cr2Se3 (R-3): Curie-Weiss temperature -158.6 K (from the magnetic susceptibility, on a polycrystal)."], "structure": {"cell": {"a": 3.602, "c": 27.046}, "sites": [["Cr", "6c", 0, 0, 0.3938], ["Se", "3a", 0, 0, 0], ["Se", "6c", 0, 0, 0.2236]], "relaxed_in": "r²SCAN+rVV10", "starting_structure": "a calculated one from the Alexandria database"}, "ground_state": {"method": "r²SCAN+rVV10", "program": "dft", "energy_above_hull_meV_per_atom": 65, "magnetic_order": "ferromagnetic", "kind_of_order_is_decided_in_this_method": false}, "notes_on_the_results": {"notes": ["They are fitted to E = −Σ J e·e over pairs of unit vectors, so a positive J favours parallel spins. There are 7 couplings, out to 6.8 Å, which take in those of longer bonds. Of the couplings, 1 is too small to tell from none, and taken as none. The model lacks a coupling between spins two steps apart along a row of neighbours, at 7.2 Å. The fit misses the energies by 0.19 meV per spin, where those energies span 92 meV per spin. In this method it is a metal, whose couplings can reach much further than these cells show, so the fit is rougher than an insulator's.", "All of one atom's couplings add up to: Cr +138 meV.", "In the model this order is stable against every small turn, so no spiral, canting or other order lies lower. But the coupling that the model lacks, two steps along a row, can turn such an order into a spiral, and usually lowers the ordering temperature. So a spiral isn't ruled out for the crystal.", "The magnons are from linear spin-wave theory without anisotropy. Their stiffness is the geometric mean of three principal values that run from 57 to 320 meV Å². The higher magnons would be broadened by the electrons' spin flips.", "The remaining notes are on the crystal's structure and ground state.", "The crystal lies 65 meV per atom above another structure of this formula, a measured one (COD 1527062) in space group R-3.", "The magnetic order is undecided, since the lowest states are too close to rank with confidence.", "The gap depends on the order: in r²SCAN+rVV10 and on the same k-points, another state, with opposed spins and no net moment, has a gap of 0.55 eV.", "Calculated moments can open a gap as narrow as this crystal's in one that is really a metal, as r²SCAN's do in TaSe₂, though a real gap may also be wider."]}, "run_times": {"this_property": ["r²SCAN+rVV10 single point, 5 runs (spin-polarised): from 7 s (5 atoms, 432 k-points) to 11 s (10 atoms, 200 k-points) on 4 vCPUs (AMD EPYC), summing to 45 s.", "r²SCAN+rVV10 single point, 11 runs (spin-polarised): from 4 s (10 atoms, 200 k-points) to 16 s (20 atoms, 96 k-points) on 16 vCPUs, summing to 90 s.", "UppASD, classical Heisenberg Monte Carlo temperature scan with the model's ground state and spin waves (2 spins and 30 couplings per cell, supercells of some thousands of spins): 31 s on 16 vCPUs (AMD EPYC).", "Together these used 35 vCPU-minutes."]}}